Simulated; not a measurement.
{"formula": "CaCuZn4", "space_group": "Pmma", "property": "optical response and colour of a metal", "method": {"name": "r²SCAN", "program": "dft", "known_error": "In our tests on 21 metals, its reflectance near 633 nm missed the measured one by 4 percentage points in the median, but by 19 to 28 in copper, TiN and AuAl₂, and in an earlier test by 38 in VN."}, "notes": ["The spectrum is that of independent particles, without local fields or spin–orbit coupling. The free electrons' damping isn't calculated, but taken as 0.1 eV. The transitions between bands are smeared by 0.1 eV, and their lifetimes, which would smooth peaks and dips, are left out.", "A reflectance is a flat surface's at normal incidence, and the colour is that of its mirror reflection in daylight. They and ε are means over polarisations. The film is free-standing and has that mean ε, and the sunlight is AM1.5G. The sphere is far smaller than the wavelength, and a value for a range is a mean over photon energy. The dip is the lowest clear local minimum from 390 to 750 nm, and its place is only rough.", "The lowest plasmon is taken as the first energy at which ε₁ rises through zero with an ε₂ under 2, or under 5 if that zero is sharp. The strongest peak of energy loss can lie far higher. Over 8 eV ε₁ often grazes zero, so the plasmon can be many eV wide, and another zero could have counted. Its energy hasn't been tested against measurement."], "values": {"unscreened_plasma_energy_of_free_electrons_eV": 5.72, "least_unscreened_plasma_energy_over_polarisations_eV": 4.0, "polarisation_of_plasmon_and_onset": "along b", "lowest_plasmon_eV": 11.77, "interband_onset_eV": null, "reflectance_percent": {"450 nm": 66, "550 nm": 63, "633 nm": 67, "650 nm": 68}, "permittivity_at_633_nm": {"ε1": -11, "ε2": 15}, "dip_in_reflectance": {"wavelength_nm": 560, "reflectance_percent": 63}, "interband_ε2": {"0.5 eV": 100, "0.75 eV": 59, "1 eV": 37, "1.25 eV": 28, "1.5 eV": 21, "2 eV": 15, "3 eV": 10, "5 eV": 3.4}, "plasmonic_quality_−ε1/ε2_at_633_nm": 0.74, "colour_CIELAB": {"L*": 84, "a*": 2, "b*": -2, "C*": 3}, "sunlight_absorbed_by_an_opaque_piece_percent": 26, "daylight_through_a_10_nm_film_percent": 25, "width_of_hyperbolic_range_eV": 0.0, "absorption_of_a_small_sphere_in_water_um2_per_um3": {"400 to 700 nm": 16, "700 to 1350 nm": 3.2}, "mean_interband_ε2_from_800_to_2500_nm": 45}, "structure": {"cell": {"a": 7.542, "b": 3.95, "c": 6.84}, "sites": [["Ca", "2e", 0.25, 0, 0.3848], ["Cu", "2e", 0.25, 0, 0.7952], ["Zn", "2a", 0, 0, 0], ["Zn", "2f", 0.25, 0.5, 0.0427], ["Zn", "4j", 0.061, 0.5, 0.6981]], "relaxed_in": "r²SCAN", "starting_structure": "a calculated one from the Alexandria database"}, "ground_state": {"method": "r²SCAN", "program": "dft", "energy_above_hull_meV_per_atom": 71, "magnetic_order": "none"}, "notes_on_the_results": {"notes": ["The free electrons' plasma energy is 5.72 eV (6.1 along a, 6.7 along b and 4.0 along c). The plasmon is given for light polarised along b, where the crystal conducts best. With the transitions between bands, the lowest plasmon lies at 11.77 eV, where that polarisation's ε₁ rises through zero and ε₂, with the free electrons' part, is 0.76.", "For light polarised along b, the ε₂ of the transitions between bands is already over 1 at 0.3 eV, the lowest energy that is looked at, so no onset is given. A clear window, in which it stays under 1 just above the plasmon, is looked for only where the plasmon lies under 5 eV.", "At 633 nm, depending on the polarisation, it reflects 63% along a, 71% along b and 67% along c, a contrast of 8 points.", "The absorption of a small sphere of it in water has no strong, clear peak between 0.5 and 5 eV, but rises to 160 μm² per μm³ by 5 eV. The sphere's plasmon needs ε₁ near −3.5 and a small ε₂."]}, "run_times": {"this_property": ["r²SCAN single point with independent-particle optics (12 atoms, 320 k-points, 160-point k-mesh for the optics, 151 bands, k·p interpolation between the k-points): 76 s on 4 vCPUs (AMD EPYC)."]}}